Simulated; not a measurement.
{"formula": "Hf3GeO8", "space_group": "P-43m", "property": "point defect", "of": {"defect": "Al on Ge's site"}, "method": {"name": "DD-RSH-CAM supercell at one k-point, with the atoms held where r²SCAN left them after a search in PBEsol, and corrected for its size", "program": "VASP 6.6.1, with our DFT code for the band gap and the permittivities, and pydefect 0.10.1 for the correction", "known_error": "Four deep acceptors' levels were 0.4 to 1.2 eV deeper than measured."}, "notes": ["Charges from +1 to −1 were calculated, in a supercell of 96 atoms whose images lie 10.1 Å apart. There, at one mean-value k-point, away from Γ, VASP relaxed twelve defect structures with PBEsol, and then, with r²SCAN, the best at each charge that the defect held. A relaxation stops, often at its first step in the second functional, once it is predicted to gain under 4 meV more in the first or 8 meV in the second, and that gain is counted. One that runs out of steps may have up to 50 meV left. The size correction (after Kumagai and Oba) uses a static permittivity of 19.7.", "VASP then ran DD-RSH-CAM on four of the defect's structures and on the perfect cell, with the atoms held. Those are the states that were stable in r²SCAN or might become so, and the hybrid hasn't tested any other charge. The valence-band top is the perfect cell's highest level, moved by r²SCAN's step from its k-point to the true top, and the gap of 7.2 eV is DD-RSH-CAM's by our DFT code. These values leave out spin–orbit coupling, which hardly changes the ground state's gap. DD-RSH-CAM's share of exact exchange falls from 100% at short range to 22% at long range, which is the inverse of the crystal's electronic permittivity, and is half way between at 0.3 Å. Where a band edge is made of d levels whose shell isn't full, DD-RSH-CAM's gap can be far too wide: by 1 to 3 eV in the monoxides from MnO to NiO (Liu et al., 2020, J. Phys.: Condens. Matter 32, 015502). In our tests it is 0.7 eV too wide in TiO₂, whose shell is empty, and in LiCoO₂, whose cobalt has no moment, it is 6.5 eV where HSE06 gives 4.2.", "This Al has no valence electron left to give once the defect's charge is −1, so at +1 the further holes are on the host's atoms. Only the nearest neighbours are listed, so longer bonds may be left out.", "The remaining notes are on the crystal's structure and ground state.", "The gap in r²SCAN is typically 20 to 30% too narrow, by our tests."], "caution": "Some of these results are doubtful; see the notes after them.", "values": {"host_band_gap_eV": 7.2, "stable_charges": [1, -1], "transition_levels": [{"charges": "+1/-1", "above_valence_band_eV": 1.87, "below_conduction_band_eV": 5.33}]}, "structure": {"cell": {"a": 5.036}, "sites": [["Hf", "3c", 0, 0.5, 0.5], ["Ge", "1a", 0, 0, 0], ["O", "4e", 0.2043, 0.2043, 0.2043], ["O", "4e", 0.6997, 0.6997, 0.6997]], "relaxed_in": "r²SCAN", "starting_structure": "a calculated one from the Alexandria database"}, "ground_state": {"method": "r²SCAN", "program": "our DFT code", "energy_above_hull_meV_per_atom": 13, "magnetic_order": "none"}, "notes_on_the_results": {"notes": ["As the Fermi level rises through the gap, the defect's charge goes from +1 to −1. (+1/−1) lies 1.87 eV above the valence-band top and 5.33 eV below the conduction-band bottom. It takes more than one electron at once (negative U), and there the charge 0 lies 0.20 eV higher.", "Counting from the valence-band top, the study from r²SCAN's energies, in HSE06's gap of 6.1 eV, has (+1/0) at 0.85 eV; (0/−1) at 1.00 eV. That puts (+1/0) 5.25 eV and (0/−1) 5.10 eV below HSE06's conduction-band bottom. That study's energy at a charge of 0 isn't plain r²SCAN's, whose self-interaction tends to spread a carrier. The trapped hole's energy is taken from its orbital, as calculated in the same structure without that carrier.", "At a charge of −1, it has 4 O at 1.80 Å, where Ge had 4 O at 1.78 Å. At a charge of +1, it has 5 O at 1.78 to 2.05 Å, where Ge had 4 O at 1.78 Å, and lies 0.5 Å off the site, and one O atom has moved 1.0 Å off its site, and two O have formed a bond of 1.51 Å.", "At a charge of +1, DD-RSH-CAM leaves a force of 1.4 eV/Å, net of any in the perfect cell, on an atom, so that state might gain up to some tenths of an eV by relaxing. With self-interaction taken out, the study in r²SCAN traps a hole 1.00 eV from the valence-band top, at a charge of 0. Methods can differ by half an eV or more on such a carrier, even on one structure.", "Another form of this crystal is 1 meV per atom lower, so this one may be unstable to a distortion that this supercell can't hold."]}, "run_times": {"this_property": ["Our DFT code, r²SCAN DFPT permittivity and Born charges with their ground state (12 atoms, 5×5×5 k-mesh, further k-points of its own for the field's response): 11 s on 4 vCPUs (AMD EPYC).", "Our DFT code, RPA@r²SCAN dielectric matrix at one q-point with its ground state (12 atoms, 4 k-points, 1,147 empty bands, 150 eV screening cutoff): 10 s on 16 vCPUs (AMD EPYC).", "Our DFT code, DD-RSH-CAM single point (12 atoms, 54 k-points): 23 s on 16 vCPUs (AMD EPYC).", "Our DFT code, DD-RSH-CAM's screened stand-in single point with band energies (12 atoms, 54 k-points, bands at 1 k-point): 32 s on 16 vCPUs (AMD EPYC).", "Our DFT code, r²SCAN single point (12 atoms, 5×5×5 k-mesh): 7 s on 4 vCPUs (AMD EPYC).", "Our DFT code, HSE06 single point with band energies (12 atoms, 54 k-points, bands at 1 k-point): 20 s on 16 vCPUs (AMD EPYC).", "Our DFT code, r²SCAN single point with band energies (12 atoms, 128 k-points, bands at 4 k-points): 7 s on 4 vCPUs (AMD EPYC).", "Our DFT code, r²SCAN DFPT Γ-point phonons, permittivity and Born charges with their ground state (12 atoms, 5×5×5 k-mesh, further k-points of its own for the field's response): 22 s on 16 vCPUs (AMD EPYC).", "pydefect, finite-size charge corrections, 17 runs: 2 to 6 s each on 4 vCPUs, summing to 54 s.", "Its runs, timed or not, include those on the perfect crystal, and the semilocal search for the defect's structures."]}}